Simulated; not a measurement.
{"formula": "Cd3TeS2", "space_group": "Fdd2", "property": "point defect", "of": {"defect": "F on S's site", "site": ["S", "8a", 0, 0, 0.6361]}, "method": {"name": "HSE06 supercell at one k-point, with the atoms held where r²SCAN+rVV10 left them after a search in PBEsol, and corrected for its size", "program": "VASP 6.6.1, with our DFT code for the band gap and the permittivities, and pydefect 0.10.1 for the correction"}, "notes": ["Charges from +1 to −1 were calculated, in a supercell of 72 atoms whose images lie 12.1 Å apart. There, at one mean-value k-point, away from Γ, VASP relaxed 15 defect structures with PBEsol, and then, with r²SCAN+rVV10, the best at each charge that the defect held. A relaxation stops, often at its first step in the second functional, once it is predicted to gain under 4 meV more in the first or 8 meV in the second, and that gain is counted. One that runs out of steps may have up to 50 meV left. The size correction (after Kumagai and Oba) uses a static permittivity of 9.8 to 9.9 by axis. Of three sites it is on the one that is lowest at a charge of +1, by 0.07 and 0.13 eV in PBEsol. Its other charges were started only there, and on another site its levels may differ.", "Only the nearest neighbours are listed, so longer bonds may be left out.", "A shallow level's depth isn't the hybrid's own, since the model takes its mass and permittivity from the study in r²SCAN.", "The remaining notes are on the crystal's structure and ground state.", "Without spin–orbit coupling, a narrow gap in r²SCAN+rVV10 of a compound of Sb, Te, Hg or Tl can be too wide as well as too narrow."], "values": {"host_band_gap_eV": 1.67, "stable_charges": [1, 0], "transition_levels": [{"charges": "+1/0", "above_valence_band_eV": 1.65, "below_conduction_band_eV": 0.02, "kind": "shallow donor"}]}, "structure": {"cell": {"a": 8.579, "b": 25.74, "c": 12.114}, "sites": [["Cd", "16b", 0.0005, 0.2406, 0], ["Cd", "16b", 0.0184, 0.4186, 0.5164], ["Cd", "16b", 0.0182, 0.0783, 0.511], ["Te", "16b", 0.0017, 0.3295, 0.1331], ["S", "8a", 0, 0, 0.1355], ["S", "8a", 0, 0, 0.6361], ["S", "16b", 0.0006, 0.164, 0.1334]], "relaxed_in": "r²SCAN+rVV10", "starting_structure": "a calculated one from the Alexandria database"}, "ground_state": {"method": "r²SCAN+rVV10", "program": "our DFT code", "energy_above_hull_meV_per_atom": 23, "magnetic_order": "none"}, "notes_on_the_results": {"notes": ["VASP then ran HSE06 on three of the defect's structures and on the perfect cell, with the atoms held. Those are the states that were stable in r²SCAN or might become so, and the hybrid hasn't tested any other charge. The valence-band top is the perfect cell's highest level, moved by r²SCAN's step from its k-point to the true top, and the gap of 1.7 eV is HSE06's by our DFT code. These values leave out spin–orbit coupling, which narrows the ground state's gap by 0.10 eV.", "As the Fermi level rises through the gap, the defect's charge goes from +1 to 0. (+1/0) is shallow: no deeper state of its electron was found, and a hydrogen-like model with a calculated band mass of 0.14 free-electron masses binds it by roughly 0.019 eV. No negative state was found to be stable in the gap (though the crossing (+1/−1) lies only 0.03 eV inside the conduction band).", "Counting from the valence-band top, the study from r²SCAN+rVV10's energies, in the same gap, has (+1/−1) at 1.48 eV.", "At a charge of +1, it has 3 Cd at 2.32 to 2.36 Å, where S had 4 Cd at 2.53 to 2.56 Å (of which 1 Cd is now 3.82 Å away), and lies 0.6 Å off the site."], "on_the_method": {"known_error": "Twenty donors' levels were 0.13 eV from measured ones on average, but the eight deeper than 0.1 eV were 0.3 off and the worst 1.2."}}, "run_times": {"this_property": ["Our DFT code, r²SCAN single point (24 atoms, 15 k-points): 34 s on 4 vCPUs (AMD EPYC).", "Our DFT code, r²SCAN single point (24 atoms, 75 k-points): 25 s on 16 vCPUs (AMD EPYC).", "Our DFT code, r²SCAN single point with band energies (24 atoms, 15 k-points, bands at 33 k-points): 31 s on 16 vCPUs (AMD EPYC).", "Our DFT code, r²SCAN single point with band energies (24 atoms, 15 k-points, bands at 4 k-points): 37 s on 4 vCPUs (AMD EPYC).", "Our DFT code, HSE06 single point (24 atoms, 32 k-points): 5.4 min on 32 vCPUs (AMD EPYC).", "Our DFT code, r²SCAN single point with band energies (24 atoms, 32 k-points, bands at 4 k-points): 42 s on 4 vCPUs (AMD EPYC).", "Our DFT code, r²SCAN DFPT Γ-point phonons, permittivity and Born charges with their ground state (24 atoms, 48 k-points, further k-points of its own for the field's response): 7.0 min on 16 vCPUs (AMD EPYC).", "pydefect, finite-size charge corrections, 15 runs: 2 to 3 s each on 4 vCPUs, summing to 32 s.", "Its runs, timed or not, include those on the perfect crystal, and the semilocal search for the defect's structures."]}}